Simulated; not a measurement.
{"formula": "PrPd2Ga", "space_group": "Pnma", "property": "orbital make-up of the electronic states", "method": {"name": "r²SCAN, with Löwdin's projections of the states", "program": "our DFT code", "known_error": "In our tests on 61 crystals, our DFT code and VASP agreed within 0.05 eV on a centre and 1 point on a share nine times in ten, but another choice of orbitals often changes a share by 10 to 60% of itself, and typically moves a centre by 0.1 eV, or by 0.3 for an early metal's d and 0.7 for a metal's p."}, "notes": ["Our DFT code projects the states on free atoms' orbitals, made orthogonal by Löwdin's method, and our own script averages over energy, so counts and shares are approximate.", "A shell's centre is the mean energy of the middle 80% of its filled states, over all its element's atoms, and its marks are the means around their 10% and 90% points. Its count includes its share of the bonds, so a formally empty shell has one too.", "Energies are from the Fermi level, and states are counted down to −12 eV, or −17 for Pr 5d, Ga 4s and Ga 4p. A shell may have gaps between its marks, so its centre is a mean and needn't be a level. Weight in a distant band can pull a mark far out, and the centre too.", "Densities of states are of both spins, and are converged to about 5%, except beside narrow peaks and in dips. Those at the Fermi level are averaged over about 0.1 eV, so beside a steep edge they take in its tail.", "The rest of the states lies in shells that aren't named, such as most elements' outer s, or in no orbital, as between the atoms. Most metals' empty p shells aren't projected on, so their neighbours' counts and shares take in part of that weight.", "The d shell of Pr is wide enough to take in part of the neighbours' states, so its weight in the filled states and at the Fermi level can be too high.", "The remaining notes are on the crystal's structure and ground state.", "Pr is calculated as trivalent, with its 4f electrons held in the core, so their moment and levels are left out. Its PAW file is pslibrary's, regenerated with an added f projector that was set by agreement with VASP."], "structure": {"cell": {"a": 7.605, "b": 7.089, "c": 5.764}, "sites": [["Pr", "4c", 0.0344, 0.25, 0.1491], ["Pd", "8d", 0.1761, 0.0537, 0.5891], ["Ga", "4c", 0.3794, 0.25, 0.8498]], "relaxed_in": "r²SCAN", "starting_structure": "a calculated one from the Materials Project"}, "values": {"filled_shells": {"Pr 5d": {"electrons_per_atom": 2.1, "centre_eV": -2.5, "lower_mark_eV": -5.7, "upper_mark_eV": -0.3}, "Pd 4d": {"electrons_per_atom": 9.3, "centre_eV": -3.2, "lower_mark_eV": -4.4, "upper_mark_eV": -2.0}, "Ga 4s": {"electrons_per_atom": 1.2, "centre_eV": -6.8, "lower_mark_eV": -8.0, "upper_mark_eV": -1.9}, "Ga 4p": {"electrons_per_atom": 2.2, "centre_eV": -2.72, "lower_mark_eV": -4.8, "upper_mark_eV": -0.4}}, "states_at_the_fermi_level_per_eV_per_atom": 0.46, "mean_states_per_eV_per_atom_in_ranges_from_the_fermi_level": {"−1.5 to 0 eV": 0.45, "−0.3 to 0 eV": 0.48, "0 to 0.3 eV": 0.5, "0 to 1.5 eV": 0.51}, "shares_at_the_fermi_level_percent": {"Ga 4p": 33, "Pr 5d": 31, "Pd 4d": 19, "Ga 4s": 3, "the rest": 13}, "states_at_the_fermi_level_per_eV_per_atom_of_its_element": {"Pr 5d": 0.58, "Pd 4d": 0.18, "Ga 4s": 0.053, "Ga 4p": 0.62}}, "ground_state": {"method": "r²SCAN", "program": "our DFT code", "energy_above_hull_meV_per_atom": 0, "magnetic_order_without_4f_moments": "none"}, "notes_on_the_results": {"notes": ["Within 1.5 eV of the Fermi level the density of states, per eV and atom and averaged over about 0.1 eV, is highest (0.67) at +1.10 eV. Within 1.5 eV of the Fermi level it is lowest (0.28) at −1.05 eV."]}, "run_times": {"this_property": ["Our DFT code, r²SCAN single point with density of states (16 atoms, 150 k-points, 1,080-point k-mesh for the density of states): 49 s on 16 vCPUs (AMD EPYC)."]}}